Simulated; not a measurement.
{"formula": "AgNi2O4", "space_group": "R-3m", "property": "relaxed structure and formation energy", "method": {"name": "r²SCAN+U (U = 2.4 eV on Ni)", "program": "dft", "known_error": "On oxides and halides with a U in our tests, it missed measured formation enthalpies by 0.03 eV per atom and volumes by 1% on average. Its competing phases and elements may have used any of our builds. Put on one zero, their energies agreed within 0.13 meV per atom in nine of ten, but about one magnetic run in fifty ended in another state."}, "notes": ["A learned potential took the relaxation's first steps, and DFT finished it. No distortion of lower symmetry was looked for, except any that an order of spins or orbitals brings, so the crystal may be unstable against one.", "The hull is built from a list of measured and predicted phases of these elements, in the same method. Most of those were relaxed by a learned potential and then loosely by DFT, which in a few left the potential's cell as it was.", "The energies of the metals with a U, and of O₂, F₂ and Cl₂, each have a shift that is fitted to measured formation enthalpies.", "The states at the Fermi level are averaged over about 0.1 eV.", "A label such as Ni1 counts that element's sites, in the structure's order.", "The formation energy is relative to fcc Ag, Ni's fitted energy and O₂'s fitted energy.", "r²SCAN+U can choose the wrong magnetic order, or give one to a crystal that really has none.", "With a U, an order of the d orbitals can distort a crystal far more than it really does."], "caution": "Some of these results are doubtful; see the notes after them.", "values": {"formation_energy_eV_per_atom": -0.702, "energy_above_hull_meV_per_atom": 90, "band_gap_eV": 0.0, "states_at_fermi_level_per_eV_per_atom": 0.42, "unenhanced_sommerfeld_coefficient_mJ_per_K2_per_mol_of_atoms": 0.98, "density_g_per_cm3": 6.36, "volume_Å3_per_atom": 10.79, "magnetic_order": "ferrimagnetic", "kind_of_order_is_decided_in_this_method": true, "net_moment_μB_per_formula_unit": 1.0, "dimensions_of_bonding": 3, "is_polar": false, "nearest_neighbours_Å": {"Ni–O": 1.89, "Ag–O": 2.12}, "neighbours": {"Ag": "4 O (3 at 2.12 and 1 at 2.13 Å) [AgO₄ tetrahedron, angles 106 to 112°]", "Ni1": "6 O at 1.89 Å [NiO₆ octahedron, angles 83 to 97°]", "Ni2": "6 O (2 at 1.96 and 4 at 2.00 Å) [NiO₆ octahedron, angles 77 to 103°]", "O1": "3 Ni at 1.96 Å and 1 Ag at 2.13 Å", "O2": "3 Ni (1 at 1.89 and 2 at 2.00 Å) and 1 Ag at 2.12 Å"}, "shortest_distances_of_other_pairs_Å": {"Ni–Ni": 2.97, "Ag–Ni": 3.49, "Ag–Ag": 3.56}, "lowest_mixture_of_other_formulas": [{"formula": "AgNiO2", "space_group": "P6_3/mmc", "share_of_atoms": 0.571, "formation_energy_eV_per_atom": -0.76, "structure_is_from": "the Materials Project"}, {"formula": "Ni7O8", "space_group": "Fm-3m", "share_of_atoms": 0.306, "formation_energy_eV_per_atom": -1.166, "structure_is_from": "our own calculations"}, {"formula": "O2", "share_of_atoms": 0.122}], "energy_above_that_mixture_meV_per_atom": 90}, "structure": {"cell": {"a": 6.025, "c": 14.41}, "sites": [["Ag", "6c", 0, 0, 0.3766], ["Ni", "3a", 0, 0, 0], ["Ni", "9d", 0.5, 0, 0.5], ["O", "6c", 0, 0, 0.2287], ["O", "18h", 0.1382, 0.8618, 0.0847]], "relaxed_in": "r²SCAN+U (U = 2.4 eV on Ni)", "before_relaxation": {"source": "a calculated one from the Open Quantum Materials Database", "space_group": "Fd-3m", "origin_choice": 2, "cell": {"a": 8.476}, "sites": [["Ag", "8a", 0.125, 0.125, 0.125], ["Ni", "16d", 0.5, 0.5, 0.5], ["O", "32e", 0.2687, 0.2687, 0.2687]]}}, "notes_on_the_results": {"notes": ["The crystal's relaxation began in space group Fd-3m with 14 atoms in the primitive cell, and didn't keep that symmetry.", "Through its 4 O, Ag shares corners with 12 Ni. Through its 6 O, each Ni shares edges with 6 Ni, and corners with 6 Ag.", "Another structure of this formula, one from our own calculations in space group P2/m, lies 38 meV per atom below the crystal. That structure has a formation energy of −0.740 eV per atom and 11.6 Å³ per atom, and is listed with 7 atoms in its primitive cell. On its own mesh of k-points, that structure's gap is zero in r²SCAN+U (a full calculation may find another magnetic order, and a gap that differs by about 1 eV).", "Occupations of the d shells' natural orbitals, out of 1 for each spin, with U = 2.4 eV on Ni: Ni2, majority 0.99 × 3, 0.92, 0.83 and minority 1.00 × 2, 0.99, 0.24, 0.22; Ni1, majority 0.99 × 3, 0.64 × 2 and minority 1.00 × 3, 0.44 × 2.", "The electrons with a U may settle in several states, and this is the lowest that a search found in this cell. The orbitals with a U have less symmetry than the starting structure, and the atoms were free to follow.", "The crystal comes out as a metal with its U, which suits insulators: a U favours moments, and an order of charges or orbitals that would open a gap can be missed."]}, "run_times": {"relaxation_and_ground_state": ["The learned potential PET-OMat, first guess at the structure, which DFT may not use (14 atoms): 8 s on 4 vCPUs (AMD EPYC).", "r²SCAN+U single point, 5 runs (14 atoms, spin-polarised): from 17 s (4×4×4 k-mesh) to 89 s (6×6×6 k-mesh, light settings) on 4 vCPUs (AMD EPYC), summing to 4.7 min.", "r²SCAN+U search for the lowest filling of the orbitals, 5 runs (spin-polarised, light settings): from 9 s (14 atoms, 16 k-points) to 1.7 min (28 atoms, 15 k-points) on 4 vCPUs (AMD EPYC), summing to 2.5 min.", "r²SCAN+U single point, 40 runs (14 atoms): from 7 s (6×6×6 k-mesh, light settings) to 33 s (5×5×5 k-mesh, spin-polarised, light settings) on 4 vCPUs (AMD EPYC), summing to 11 min.", "r²SCAN+U single point, 15 runs (spin-polarised): from 12 s (28 atoms, 32 k-points) to 2.1 min (28 atoms, 288 k-points) on 16 vCPUs (AMD EPYC), summing to 7.6 min.", "r²SCAN+U relaxation, 8 runs (spin-polarised): from 11 s (14 atoms, 6×6×6 k-mesh, 5 steps) to 4.2 min (28 atoms, 147 k-points, 21 steps) on 16 vCPUs (AMD EPYC), summing to 10 min.", "r²SCAN+U single point with band energies, 3 runs (14 atoms, 676 k-points, spin-polarised): from 15 s (bands at 22 k-points) to 28 s (bands at 162 k-points) on 16 vCPUs (AMD EPYC), summing to 60 s.", "Together these used 6.3 vCPU-hours."]}}